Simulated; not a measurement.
{"formula": "ScAuGa2", "space_group": "P4/mmm", "property": "Mössbauer parameters", "of": {"nucleus": "197Au"}, "method": {"name": "r²SCAN", "program": "dft", "known_error": "Those of linear gold(I) were 11 to 38% too small, and those of square-planar gold(III) up to 1.9 mm/s off, most of all where the measured one is near zero."}, "notes": ["Spin–orbit coupling is left out, which can move the gradients at and beside Au. In our tests it moved some heavy elements' by next to nothing, and Bi's in Bi₂Se₃ by over half.", "The line was fitted to shifts from −1.47 to +2.45 mm/s, so one outside that range may be further off."], "structure": {"cell": {"a": 4.119, "c": 4.085}, "sites": [["Sc", "1a", 0, 0, 0], ["Au", "1c", 0.5, 0.5, 0], ["Ga", "2e", 0, 0.5, 0.5]], "relaxed_in": "r²SCAN", "starting_structure": "a calculated one from the Alexandria database"}, "values": {"sites": {"Au": {"isomer_shift_mm_per_s": null, "quadrupole_splitting_mm_per_s": 0.39, "Vzz_1e21_V_per_m2": 3.66, "asymmetry": 0, "Vzz_axis": "along c"}}}, "ground_state": {"method": "r²SCAN", "program": "dft", "energy_above_hull_meV_per_atom": 52, "magnetic_order": "none"}, "notes_on_the_results": {"notes": ["The parameters are for atoms at rest. Velocities are for the γ ray of 77.3 keV. The splitting has the sign of eQVzz, for the ground level's tabulated quadrupole moment Q of +547 mb (Stone, IAEA, INDC(NDS)-0833, 2021).", "At Au the isomer shift comes out as +4.07 mm/s.", "By Löwdin's projections in the DFT code, Au's d orbitals hold 9.55 electrons, and dxy + dx²−y² − (dxz + dyz)/2 − dz² is −0.03, with z along the axis of Vzz. These counts move charge from anions to cations, so they compare only between sites with like neighbours, and to about 0.03 electron. A positive imbalance makes Vzz more positive, but uneven p orbitals, which aren't counted, often outweigh it.", "The isomer shift is against a source in Pt, from the density at the nucleus by a straight line that is fitted to the measured shifts of 12 sites. It misses those by nearly a fifth of their range, so the shift isn't given as a value.", "The remaining notes are on the crystal's structure and ground state.", "Another structure of this formula, one from Alexandria in space group Cmcm, lies 48 meV per atom below the crystal."]}, "run_times": {"this_property": ["r²SCAN single point with electric field gradients (4 atoms, 13,718 k-points): 45 s on 4 vCPUs (Intel Xeon).", "r²SCAN single point with electric field gradients on a coarser k-mesh as a check (4 atoms, 5,488 k-points): 40 s on 4 vCPUs (Intel Xeon).", "r²SCAN single point (4 atoms, 3,042 k-points): 22 s on 4 vCPUs (AMD EPYC).", "Together these used 7.1 vCPU-minutes."]}}